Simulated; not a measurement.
{"formula": "Eu2ZnGe2OS6", "space_group": "P-42_1m", "property": "relaxed structure and ground state", "method": {"name": "rVV10", "program": "VASP 6.6.1", "in_general": "The crystal is relaxed with density functional theory in VASP, a plane-wave PAW code, using rVV10, a nonlocal van der Waals functional, with spin. DFT starts from a learned potential's guess (PET-MAD or PET-OMat) where that lies near the starting structure, and from the starting structure too where the guess goes far. A few collinear magnetic orders are tried wherever a moment survives, and the relaxation keeps the starting symmetry unless such an order lowers it. All this is at 0 K, for perfectly ordered crystals, without zero-point energy, spin–orbit coupling or a Hubbard U. VASP gives the energies, forces and stresses, and our own optimiser moves the atoms and the cell, with the stress corrected for the finite cutoff.", "caveats": ["The ground state's runs didn't search the filling of the open d or f shell, so a state of lower energy, perhaps with a gap, may have been missed."]}, "caution": "Some of these results are doubtful; see the notes after them.", "structure": {"cell": {"a": 9.42, "c": 6.163}, "sites": [["Eu", "4e", 0.8443, 0.6557, -0.0017], ["Ge", "4e", 0.8704, 0.3704, 0.5805], ["Zn", "2b", 0.5, 0.5, 0.5], ["S", "8f", 0.6704, 0.436, 0.7578], ["S", "4e", 0.8654, 0.3654, 0.2214], ["O", "2c", 0, 0.5, 0.7127]], "relaxed_in": "rVV10", "starting_structure": "a measured one from the Crystallography Open Database", "before_relaxation": {"space_group": "P-42_1m", "cell": {"a": 9.384, "c": 6.151}, "sites": [["Eu", "4e", 0.8422, 0.6578, 0.002], ["Ge", "4e", 0.8729, 0.3729, 0.5793], ["Zn", "2b", 0.5, 0.5, 0.5], ["S", "8f", 0.6759, 0.4372, 0.7482], ["S", "4e", 0.8651, 0.3651, 0.2311], ["O", "2c", 0, 0.5, 0.6976]]}}, "values": {"volume_Å3_per_atom": 22.79, "density_g_per_cm3": 4.39, "formation_energy_eV_per_atom": -1.297, "band_gap_eV": 0.0, "magnetic_order": "antiferromagnetic", "net_spin_moment_μB_per_formula_unit": 0.0, "largest_atomic_spin_moment_μB": 6.65}, "measured": ["The calculation began from the structure of COD 7249574 (Wang et al., CrystEngComm, 2024, doi:10.1039/D4CE01051E)."], "notes_on_the_results": {"notes": ["Relaxed Eu₂ZnGe₂OS₆: space group P-42_1m, 24 atoms in the primitive cell, 22.79 Å³ per atom, 4.39 g/cm³", "Neighbours: Eu has 1 O at 2.72 Å and 7 S at 3.03 to 3.10 Å. Ge has 1 O at 1.91 Å and 3 S (1 at 2.21 and 2 at 2.26 Å) [GeOS₃ tetrahedron, angles 99 to 118°]. Zn has 4 S at 2.34 Å [ZnS₄ tetrahedron, angles 94 to 118°]. S1 has 1 Ge at 2.26 Å, 1 Zn at 2.34 Å (Ge–S–Zn 108°) and 2 Eu at 3.03 and 3.04 Å. S2 has 1 Ge at 2.21 Å and 3 Eu (2 at 3.07 and 1 at 3.10 Å). O has 2 Ge at 1.91 Å (129° apart) and 2 Eu at 2.72 Å. The shortest Ge–Ge distance is 3.45 Å, Eu–Ge 3.73 Å and Ge–Zn 3.73 Å.", "Formation energy: −1.297 eV per atom, from bcc Eu (space group Im-3m, antiferromagnetic in rVV10), hcp Zn (space group P6_3/mmc), Ge (space group Fd-3m), O₂ molecules and orthorhombic S₈ (space group Fddd).", "Magnetism: antiferromagnetic, with no net moment. Spins are opposed in all of the Eu–Eu pairs at 4.15 Å and in half at 5.03 Å. The spins form alternating (100) layers, 1.8 to 2.9 Å apart. The moments within atomic spheres, whose radii are about 0.4 of each atom's shortest bond and so grow with it, are Eu ±6.65 μB.", "No state is clearly lower than this one, of those found from six collinear starts. On the structure relaxed from parallel spins, rougher runs with fewer k-points give the states these energies in meV per Eu, by the share of Eu–Eu pairs that are opposed: none at 4.15 Å, none at 5.03 Å and all at 6.16 Å, −5.7; all at 4.15 Å, half at 5.03 Å and all at 6.16 Å, −5.5; none at 4.15 Å, all at 5.03 Å and all at 6.16 Å, −4.7; none at 4.15 Å, all at 5.03 Å and none at 6.16 Å, −4.2; this order (all at 4.15 Å, half at 5.03 Å and none at 6.16 Å), −4.1; parallel, 0. With the full k-points, and relaxed only where that promised a gain, this state lies 4.1 meV per Eu below parallel spins. Relaxing this order promised next to no gain, so its structure is the one to which the parallel start relaxed.", "Band gap (rVV10): none, or under 0.05 eV, as the valence and conduction bands touch or nearly do. They are at most 0.01 eV apart, and the search goes no further. The density of states at the Fermi level, averaged over about 0.1 eV, is 0.35 per eV per atom. But rVV10 puts europium's filled 4f states too high, which often closes a gap. The electrons here nearly fill whole bands, so the real crystal may well be a semiconductor."], "on_the_method": {"caveats": ["The density of states at the Fermi level, averaged over about 0.1 eV, is 0.35 per eV per atom. But rVV10 puts europium's filled 4f states too high, which often closes a gap."]}}, "run_times": {"this_calculation": ["The learned potential PET-OMat, first guess at the structure, which DFT may not use (24 atoms): 8 s on 4 vCPUs (Intel Xeon).", "VASP, rVV10 single point, 12 runs (spin-polarised): from 3.0 min (24 atoms, 8 k-points, light settings) to 31 min (48 atoms, 54 k-points) on 32 vCPUs, summing to 3.0 h.", "The learned potential PET-OMat, finite-difference Hessian to precondition DFT's relaxation (24 atoms): 9 s on 4 vCPUs (Intel Xeon).", "VASP, rVV10 relaxation (24 atoms, 54 k-points, spin-polarised, 4 steps): 30 min on 32 vCPUs (Intel Xeon).", "VASP, rVV10 single point with band energies (24 atoms, 108 k-points, bands at 66 k-points, spin-polarised): 26 min on 32 vCPUs (AMD EPYC).", "Together these used 127 vCPU-hours."]}}